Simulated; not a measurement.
{"formula": "C15H10BBrF2N2", "space_group": "P-1", "property": "band gap", "method": {"name": "HSE06, without phonons or spin–orbit coupling, but for the values that name the coupling", "program": "dft", "known_error": ""}, "notes": ["Coordinates of k are in the reciprocal axes of the conventional cell."], "values": {"band_gap_eV": 2.27, "gap_type": "direct", "valence_top_at": "zone-boundary point k = (0.5, 0, 0.5)", "conduction_bottom_at": "zone-boundary point k = (0.5, 0, 0.5)", "least_direct_gap_eV": 2.27, "band_gap_with_spin_orbit_eV": 2.27}, "structure": {"cell": {"a": 7.64, "b": 7.664, "c": 11.602, "alpha": 82.66, "beta": 76.3, "gamma": 75.48}, "sites": [["C", "2i", 0.0266, 0.4981, 0.2624], ["C", "2i", 0.0396, 0.3111, 0.0984], ["C", "2i", 0.0352, 0.0729, 0.6325], ["C", "2i", 0.0382, 0.3214, 0.7089], ["C", "2i", 0.047, 0.7621, 0.9696], ["C", "2i", 0.0644, 0.5773, 0.811], ["C", "2i", 0.1752, 0.3877, 0.3081], ["C", "2i", 0.177, 0.0257, 0.6956], ["C", "2i", 0.1802, 0.181, 0.7436], ["C", "2i", 0.2492, 0.1993, 0.3063], ["C", "2i", 0.2388, 0.7213, 0.948], ["C", "2i", 0.2579, 0.5398, 0.7909], ["C", "2i", 0.346, 0.6103, 0.8595], ["C", "2i", 0.371, 0.153, 0.3826], ["C", "2i", 0.3727, 0.3132, 0.4283], ["H", "2i", -0.0112, -0.0133, 0.5856], ["H", "2i", -0.0336, 0.8484, 0.0393], ["H", "2i", 0.1894, 0.2844, 0.0789], ["H", "2i", 0.2129, 0.1087, 0.257], ["H", "2i", 0.2648, 0.8929, 0.7038], ["H", "2i", 0.2731, 0.194, 0.7974], ["H", "2i", 0.3414, 0.4593, 0.7188], ["H", "2i", 0.4483, 0.0192, 0.4036], ["H", "2i", 0.451, 0.3327, 0.49], ["H", "2i", 0.4956, 0.5815, 0.8423], ["B", "2i", 0.2231, 0.6542, 0.4066], ["N", "2i", 0.0475, 0.7514, 0.3603], ["N", "2i", 0.2566, 0.4534, 0.3835], ["Br", "2i", 0.3565, 0.824, 0.0407], ["F", "2i", 0.2001, 0.6747, 0.5271], ["F", "2i", 0.3737, 0.7259, 0.3441]], "relaxed_in": "r²SCAN+rVV10", "starting_structure": "a measured one from the Crystallography Open Database"}, "ground_state": {"method": "r²SCAN+rVV10", "program": "dft", "energy_above_hull_meV_per_atom": 249, "band_gap_eV": 1.78, "magnetic_order": "none"}, "notes_on_the_results": {"notes": ["The valence bands are as high at the zone-boundary point k = (0.5, 0, 0), to within 0.01 eV.", "Spin–orbit coupling doesn't change the gap in r²SCAN on this structure, and so is taken not to change HSE06's.", "The remaining notes are on the crystal's structure and ground state.", "Its volume ends 8% smaller than in the measured structure from which it began. The calculation leaves out thermal and zero-point expansion."]}, "run_times": {"this_property": ["HSE06 single point with band energies (62 atoms, 18 k-points, bands at 6 k-points): 30 s on 32 vCPUs (AMD EPYC).", "r²SCAN single point, 2 runs (62 atoms): 6 s (18 k-points) and 38 s (75 k-points) on 16 vCPUs.", "r²SCAN single point with band energies, 2 runs (62 atoms, 18 k-points): 10 s (bands at 30 k-points) and 24 s (bands at 90 k-points) on 16 vCPUs (AMD EPYC).", "r²SCAN+SOC single point with band energies (62 atoms, 18 k-points, with a search for the band edges over many further k-points): 29 s on 16 vCPUs (AMD EPYC).", "Together these used 45 vCPU-minutes.", "Of these, the runs added for a study of the band edges with spin–orbit coupling (methods run: r²SCAN, r²SCAN+SOC) used 29 vCPU-minutes.", "A calculation may also rest on runs that weren't added for it."]}}